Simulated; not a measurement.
{"formula": "Zr2RuPtBi2", "space_group": "I-42d", "property": "piezoelectric response", "method": {"name": "r²SCAN, from the Berry phases and stresses of strained cells, the Born charges and the vibrations at Γ, at 0 K", "program": "dft", "known_error": "In our tests of r²SCAN on three crystals like wurtzite, d₃₃ was 2 to 20% from the measured one, and a soft crystal's coefficients, or those whose electrons' and atoms' parts largely cancel, can be much further off."}, "notes": ["The coefficients are the independent ones of one domain, in Voigt's notation, with x along a and y in the plane of a and b. e is for a held strain, and d for a free crystal. Both change sign in the inverted crystal.", "The values leave out spin–orbit coupling."], "caution": "The crystal's structure or ground state is in some doubt; see the notes after the results.", "structure": {"cell": {"a": 6.461, "c": 12.878}, "sites": [["Zr", "8d", 0.2462, 0.25, 0.125], ["Ru", "4a", 0, 0, 0], ["Pt", "4b", 0, 0, 0.5], ["Bi", "8d", 0.7591, 0.25, 0.125]], "relaxed_in": "r²SCAN", "starting_structure": "a calculated one from the Open Quantum Materials Database"}, "values": {"largest_longitudinal_e_C_per_m2": 0.77, "largest_longitudinal_d_pC_per_N": 7.2, "largest_shear_d_pC_per_N": 15.6, "size_of_hydrostatic_d_pC_per_N": 0.0, "largest_longitudinal_g_mV_m_per_N": 28.9, "largest_thickness_coupling_k2_percent": 1.2, "largest_shear_thickness_coupling_k2_percent": 3.7, "largest_clamped_film_e31f_C_per_m2": 0.95, "largest_harvesting_figure_GPa": 3.7, "e_C_per_m2": {"e14": 0.59, "e36": 0.82}, "d_pC_per_N": {"d14": 10.8, "d36": 15.6}, "elastic_constants_GPa": {"C11": 212, "C12": 96.6, "C13": 95.7, "C33": 214, "C44": 54.6, "C66": 52.2}}, "ground_state": {"method": "r²SCAN", "program": "dft", "energy_above_hull_meV_per_atom": 0, "magnetic_order": "none"}, "notes_on_the_results": {"notes": ["The longitudinal e is largest in size along (x, y, z) = (0.58, 0.58, 0.58), at +0.77 C/m². Of that, +0.06 comes from the electrons with the atoms held, and +0.71 from the atoms' shifts.", "A plate's most nearly longitudinal thickness vibration has a coupling k² of up to 1.2%, with the plate's normal along (x, y, z) = (0.58, 0.58, 0.57). Along it, the static permittivity with the cell held is 27.1, and the stiffness against stretching is 207 GPa. A shear thickness vibration's k² is up to 3.7%, with the normal along (x, y, z) = (0.71, 0.00, 0.70). Its motion is along (x, y, z) = (0.00, 1.00, 0.00), with an e of 0.70 C/m² in size and a stiffness at zero field of 53.4 GPa. The static permittivity along that normal is 27.2.", "In a film that its substrate holds in the plane, the transverse coefficient e₃₁,f, which is the charge on its faces for a stretch in the plane, is up to 0.95 C/m² in size, with the film's normal along (x, y, z) = (0.43, 0.43, 0.80). With that normal, e₃₁,f is −0.95 C/m² for a stretch along (x, y, z) = (0.71, −0.71, 0.00), against −0.21 for one across that. Of the −0.95, −0.10 comes from the electrons with the atoms held, and −0.85 from the atoms' shifts. The harvesting figure e₃₁,f²/ε is up to 3.7 GPa, with the normal along (x, y, z) = (0.44, 0.44, 0.79), where the film's relative permittivity is 27.9.", "In size, the largest longitudinal d is 7.2 pC/N, along (x, y, z) = (0.58, 0.58, 0.58). The largest voltage coefficient g of a plate with electrodes on its faces, which is d over the free crystal's permittivity, both along its normal, is 28.9 mV m/N, along (x, y, z) = (0.58, 0.58, 0.57). The largest shear coefficient of any cut is 15.6 pC/N in size, with the field along c, and the shear in the plane normal to the field. The crystal isn't polar, so an equal pressure on all sides gives no polarisation.", "The remaining notes are on the crystal's structure and ground state.", "Spin–orbit coupling narrows the gap in r²SCAN little, if at all. In our tests on such compounds of Pb, Bi or Po, that gap was typically 20 to 30% narrower than HSE06's, which may itself be too wide."]}, "run_times": {"this_property": ["r²SCAN DFPT Γ-point phonons, permittivity and Born charges with their ground state (12 atoms, 5×5×5 k-mesh, further k-points of its own for the field's response): 1.9 min on 16 vCPUs (AMD EPYC).", "r²SCAN single point with Berry-phase polarisation (12 atoms, 7×7×7 k-mesh): 37 s on 4 vCPUs (AMD EPYC).", "r²SCAN single point with Berry-phase polarisation, 4 runs (12 atoms, 7×7×7 k-mesh): 18 to 29 s each on 16 vCPUs (AMD EPYC), summing to 99 s.", "Together these used 60 vCPU-minutes."]}}